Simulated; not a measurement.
{"material": "amorphous SiO₂/largely crystalline HfO₂ with an oxide layer of 75% Sc and 25% Be", "family": "dipole layers between amorphous silica and largely crystalline hafnia", "design": {"dopant": "Be", "codopant": "Sc", "share": 75}, "added_cations_1e14_per_cm2": {"Be": 1.81, "Sc": 5.44}, "method": "Learned potentials made this structure. NEP89 quenched the two films, and PET-MAD relaxed them, and then, with every mass set to 25 u, melted the middle of the stack at 5000 K, held it at 3200 K for 4.5 ps, cooled it to 1400 K in 9 ps and then to 100 K, and relaxed it. r²SCAN at 500 eV (PAW, Γ point, dipole correction) then relaxed it for up to 12 steps, towards 0.12 eV/Å. Atoms tagged 0 stayed where the potentials put them, and those tagged 2 moved as one body. The undoped stacks' and crystalline oxides' values were calculated beforehand in the DFT code, with the same PAW files. A threshold shift is the vacuum step of a blank, which is the same stack with a layer of HfO₂, less this stack's.", "check_against_measurements": "This method missed its check: for six elements, differences between mean shifts were 0.32 V off, where 0.25 was allowed and predicting no change gives 0.44. That supports a large change's direction, and not its size. The other quantities are unchecked. No measured shift was compared for Be. Measured with Sc alone, in other stacks: −0.05 V for a whole film of its oxide, with fixed charge taken out (Adachi et al., ECS Transactions 11(4), 157, 2007).", "limits": "There is no silicon channel, gate metal or fixed charge, and the layer was put at the interface by hand. The potentials have no explicit long-range electrostatics. PET-MAD's energies favour large dipoles more than r²SCAN's do, so it probably exaggerates differences between layers. The slab's free faces can set its gap. The melt's height is fixed by an assumed volume for each oxide, which the added thickness mostly repeats.", "note": "This is one small glass. Its step scatters from glass to glass by 0.6 to 1.2 V, depending on the layer, so only the mean of many is a prediction. A state's shares are as the DFT code divides it among the atoms, and another division would give other shares.", "zero_of_the_shifts": "The blank only adds HfO₂ to HfO₂, which should shift nothing, yet its vacuum step lies 0.26 ± 0.05 V from that of the stack with no layer, for an unknown cause. So the zero of these shifts is unsure by about that much, and those from the blank were mostly more negative than the measured ones. This layer's mean shift is negative from the blank and positive from the stack with no layer, so the calculation doesn't show which way it moves a threshold.", "threshold_shift_of_all_cells_V": {"mean": -0.103, "standard_error": 0.061, "cells": 128, "mean_from_the_stack_with_no_layer": 0.162}, "r2SCAN": {"vacuum_step_hafnia_less_silica_eV": -1.393, "slab_gap_eV": 4.173, "highest_filled_state_shares": {"O": 0.95, "Si": 0.02, "Hf": 0.01, "Be": 0.01, "Sc": 0.01}, "lowest_empty_state_shares": {"O": 0.39, "Si": 0.0, "Hf": 0.58, "Be": 0.0, "Sc": 0.03}, "threshold_shift_V": 0.442, "largest_force_left_eV_per_angstrom": 0.097, "dopants": {"Be": {"effective_coordination_number": 3.3, "oxygen_bond_angstrom": 1.567, "share_of_its_oxygens_on_Si": 0.71, "share_of_its_oxygens_on_Hf": 0.29}, "Sc": {"effective_coordination_number": 5.04, "oxygen_bond_angstrom": 2.09, "share_of_its_oxygens_on_Si": 0.32, "share_of_its_oxygens_on_Hf": 0.71}}, "Si_O_Si_bridges": 43, "oxygens_on_one_Si": 10, "O_O_bonds": 0}, "structure_from_the_learned_potentials": {"cell_angstrom": [10.5, 10.5, 28.0], "elements": "O O O O Si O O Si O O O Si O O Si O O Si O O O O O O O O O O Si O Si O Si O O Si O Si O O O O Si O Si O O Si O O Si Si Si O O Si O O O O O Si Si O Si Si O Si Si Si O O O O O O O O O O Hf Hf Hf Hf Hf O Hf O O Hf Hf O O O O O O O O Hf O O O Hf Hf O Hf O O Hf Hf O Hf O O Hf O O O O O O Hf O O Hf Hf Hf O O Hf Hf Hf O Hf O O O O O O O O O Be O Sc Be O O O O Sc O O Sc O O O Sc Sc O Sc", "tags": "0100001010110000100011001011011001110111011010101010100011111110001101102121212122212111221212222211221212211112222121111221121121112222111112211111111111111111111", "positions_angstrom": [[1.927, 1.31, 7.434], [6.155, 0.554, 11.746], [3.949, 4.829, 5.663], [0.362, 1.265, 5.313], [1.901, 1.433, 5.801], [4.692, 8.739, 5.179], [7.328, 7.942, 12.913], [2.369, 4.428, 5.793], [1.697, 2.759, 11.96], [0.579, 6.617, 7.237], [2.14, 6.228, 16.923], [6.706, 6.781, 14.052], [9.398, 4.539, 7.014], [5.057, 4.369, 7.864], [8.849, 8.543, 5.859], [2.846, 0.21, 5.287], [8.829, 10.294, 13.328], [0.757, 1.27, 8.55], [10.086, 7.746, 5.137], [2.122, 8.178, 5.658], [10.024, 4.124, 11.51], [5.746, 2.53, 9.886], [7.41, 8.107, 5.226], [7.438, 3.297, 8.239], [6.202, 5.22, 9.789], [5.612, 6.641, 6.472], [4.922, 7.724, 8.95], [3.684, 6.039, 10.328], [5.364, 5.053, 6.433], [1.098, 6.113, 11.086], [3.257, 2.481, 12.29], [6.166, 9.104, 7.297], [8.04, 3.655, 6.762], [3.965, 3.958, 12.415], [9.905, 5.86, 9.111], [9.426, 7.573, 8.88], [9.86, 1.13, 7.746], [0.32, 2.786, 11.124], [3.767, 1.559, 11.051], [0.564, 2.632, 9.486], [2.357, 2.89, 5.239], [0.173, 8.395, 9.436], [7.658, 7.267, 11.38], [6.804, 4.389, 5.952], [4.106, 5.311, 13.296], [1.598, 4.3, 7.248], [3.198, 6.571, 12.732], [5.981, 8.136, 5.989], [9.907, 1.531, 11.619], [1.528, 5.65, 5.038], [5.244, 1.117, 10.548], [9.491, 1.085, 6.159], [6.095, 3.806, 8.996], [8.904, 10.156, 5.707], [3.611, 9.394, 7.485], [0.962, 7.053, 5.72], [5.685, 5.754, 13.285], [2.413, 8.374, 10.808], [8.221, 7.867, 9.949], [1.251, 0.135, 9.601], [8.821, 6.197, 11.725], [1.091, 9.258, 10.456], [5.186, 6.513, 9.977], [8.875, 8.168, 7.433], [4.966, 9.235, 8.376], [0.256, 5.11, 7.752], [6.063, 7.23, 11.11], [2.52, 6.768, 11.243], [3.306, 9.262, 5.885], [10.219, 0.371, 12.701], [5.134, 10.457, 9.395], [8.444, 2.309, 5.939], [2.573, 6.587, 22.9], [2.607, 0.239, 19.264], [2.569, 1.338, 22.903], [2.391, 2.816, 15.751], [6.071, 9.028, 22.958], [4.547, 8.186, 17.494], [4.318, 1.378, 20.948], [9.993, 9.013, 15.596], [9.571, 5.216, 21.428], [4.321, 2.631, 22.532], [0.822, 7.88, 22.53], [9.368, 4.439, 17.014], [7.82, 7.88, 22.53], [2.598, 8.485, 15.653], [0.648, 2.066, 15.619], [1.12, 0.61, 17.049], [7.82, 1.38, 20.948], [0.821, 2.63, 22.531], [1.02, 1.595, 18.811], [2.572, 9.028, 22.962], [9.6, 5.318, 19.229], [0.822, 4.102, 21.142], [0.817, 1.379, 20.946], [2.571, 3.779, 22.96], [9.57, 6.584, 22.9], [7.818, 6.63, 20.946], [10.159, 6.305, 16.986], [2.692, 9.354, 17.585], [6.069, 6.587, 22.9], [9.571, 3.776, 22.954], [9.581, 7.959, 19.197], [2.573, 10.466, 21.433], [0.822, 6.826, 18.766], [6.071, 1.338, 22.903], [6.071, 5.216, 21.429], [5.742, 7.537, 15.155], [2.708, 2.758, 18.664], [8.022, 6.719, 18.847], [4.376, 1.554, 18.779], [7.82, 9.353, 21.142], [6.071, 10.467, 21.433], [9.572, 9.024, 22.954], [6.072, 3.778, 22.957], [7.647, 1.393, 18.81], [4.319, 6.628, 20.943], [6.08, 5.694, 19.329], [7.609, 5.471, 17.261], [5.616, 0.22, 14.926], [4.571, 5.434, 17.327], [4.321, 4.101, 21.143], [4.32, 7.878, 22.53], [7.479, 8.254, 17.72], [4.178, 0.29, 17.124], [7.821, 2.631, 22.531], [6.221, 9.402, 16.508], [6.164, 4.17, 17.826], [4.321, 9.351, 21.144], [2.545, 5.419, 19.292], [0.779, 7.47, 15.654], [4.108, 6.682, 18.901], [9.572, 10.466, 21.431], [0.825, 9.352, 21.144], [2.571, 5.216, 21.43], [7.82, 4.103, 21.141], [6.002, 0.228, 19.284], [0.242, 3.042, 17.603], [6.001, 2.784, 19.256], [2.601, 8.007, 19.154], [9.58, 0.518, 19.148], [9.571, 1.334, 22.903], [0.82, 6.627, 20.946], [7.937, 3.013, 17.601], [8.926, 9.424, 14.642], [0.81, 8.557, 17.616], [2.903, 4.222, 17.114], [10.164, 5.583, 10.85], [7.533, 9.182, 15.078], [0.509, 0.96, 13.988], [7.982, 5.918, 14.487], [0.436, 9.645, 11.898], [9.541, 5.194, 13.498], [3.547, 1.686, 13.636], [4.808, 2.865, 16.963], [4.203, 1.567, 15.428], [7.702, 0.22, 17.213], [3.671, 5.172, 14.845], [9.888, 3.693, 15.184], [6.731, 10.092, 13.364], [3.911, 6.908, 15.821], [0.367, 6.409, 14.096], [9.337, 9.336, 17.646]]}, "structure_after_r2SCAN": {"cell_angstrom": [10.5, 10.5, 28.0], "elements": "O O O O Si O O Si O O O Si O O Si O O Si O O O O O O O O O O Si O Si O Si O O Si O Si O O O O Si O Si O O Si O O Si Si Si O O Si O O O O O Si Si O Si Si O Si Si Si O O O O O O O O O O Hf Hf Hf Hf Hf O Hf O O Hf Hf O O O O O O O O Hf O O O Hf Hf O Hf O O Hf Hf O Hf O O Hf O O O O O O Hf O O Hf Hf Hf O O Hf Hf Hf O Hf O O O O O O O O O Be O Sc Be O O O O Sc O O Sc O O O Sc Sc O Sc", "tags": "0100001010110000100011001011011001110111011010101010100011111110001101102121212122212111221212222211221212211112222121111221121121112222111112211111111111111111111", "positions_angstrom": [[1.927, 1.31, 7.434], [6.115, 0.543, 11.728], [3.949, 4.829, 5.663], [0.362, 1.265, 5.313], [1.901, 1.433, 5.801], [4.692, 8.739, 5.179], [7.332, 7.897, 12.871], [2.369, 4.428, 5.793], [1.668, 2.735, 11.94], [0.579, 6.617, 7.237], [2.117, 6.186, 16.822], [6.702, 6.732, 13.986], [9.398, 4.539, 7.014], [5.057, 4.369, 7.864], [8.849, 8.543, 5.859], [2.846, 0.21, 5.287], [8.8, 10.263, 13.257], [0.757, 1.27, 8.55], [10.086, 7.746, 5.137], [2.122, 8.178, 5.658], [10.0, 4.098, 11.478], [5.742, 2.537, 9.891], [7.41, 8.107, 5.226], [7.438, 3.297, 8.239], [6.215, 5.222, 9.774], [5.612, 6.641, 6.472], [4.92, 7.726, 8.942], [3.672, 6.008, 10.259], [5.364, 5.053, 6.433], [1.093, 6.062, 11.03], [3.232, 2.441, 12.232], [6.166, 9.104, 7.297], [8.04, 3.655, 6.762], [3.967, 3.904, 12.35], [9.889, 5.85, 9.099], [9.414, 7.557, 8.867], [9.86, 1.13, 7.746], [0.302, 2.765, 11.095], [3.733, 1.542, 10.978], [0.577, 2.635, 9.468], [2.357, 2.89, 5.239], [0.155, 8.379, 9.424], [7.64, 7.229, 11.339], [6.804, 4.389, 5.952], [4.116, 5.257, 13.225], [1.598, 4.3, 7.248], [3.209, 6.517, 12.664], [5.981, 8.136, 5.989], [9.885, 1.501, 11.554], [1.528, 5.65, 5.038], [5.228, 1.118, 10.522], [9.491, 1.085, 6.159], [6.095, 3.801, 8.992], [8.904, 10.156, 5.707], [3.611, 9.394, 7.485], [0.962, 7.053, 5.72], [5.698, 5.691, 13.208], [2.398, 8.337, 10.775], [8.192, 7.842, 9.917], [1.242, 0.119, 9.587], [8.815, 6.173, 11.676], [1.084, 9.237, 10.43], [5.176, 6.5, 9.948], [8.875, 8.168, 7.433], [4.966, 9.235, 8.376], [0.256, 5.11, 7.752], [6.037, 7.214, 11.095], [2.509, 6.726, 11.186], [3.306, 9.262, 5.885], [10.191, 0.348, 12.645], [5.141, 10.465, 9.37], [8.444, 2.309, 5.939], [2.588, 6.567, 22.8], [2.613, 0.215, 19.176], [2.584, 1.318, 22.803], [2.388, 2.784, 15.667], [6.086, 9.007, 22.859], [4.544, 8.171, 17.389], [4.333, 1.357, 20.849], [9.987, 9.0, 15.504], [9.587, 5.196, 21.329], [4.336, 2.61, 22.433], [0.837, 7.859, 22.431], [9.371, 4.417, 16.929], [7.835, 7.86, 22.43], [2.582, 8.446, 15.564], [0.646, 2.047, 15.549], [1.126, 0.583, 16.964], [7.835, 1.36, 20.848], [0.836, 2.609, 22.432], [1.032, 1.569, 18.72], [2.587, 9.007, 22.862], [9.617, 5.289, 19.136], [0.838, 4.081, 21.043], [0.832, 1.358, 20.847], [2.586, 3.758, 22.86], [9.585, 6.564, 22.801], [7.833, 6.609, 20.846], [10.127, 6.302, 16.909], [2.684, 9.335, 17.482], [6.084, 6.566, 22.801], [9.586, 3.755, 22.854], [9.59, 7.937, 19.112], [2.588, 10.446, 21.334], [0.838, 6.803, 18.674], [6.086, 1.317, 22.803], [6.086, 5.196, 21.33], [5.719, 7.499, 15.058], [2.718, 2.729, 18.56], [8.041, 6.691, 18.745], [4.38, 1.531, 18.682], [7.836, 9.332, 21.043], [6.086, 10.446, 21.333], [9.587, 9.004, 22.854], [6.087, 3.758, 22.858], [7.656, 1.37, 18.711], [4.334, 6.607, 20.844], [6.096, 5.669, 19.233], [7.614, 5.44, 17.168], [5.627, 0.199, 14.872], [4.571, 5.42, 17.238], [4.336, 4.08, 21.043], [4.336, 7.858, 22.431], [7.474, 8.236, 17.653], [4.151, 0.283, 17.028], [7.836, 2.61, 22.431], [6.22, 9.376, 16.447], [6.167, 4.147, 17.736], [4.336, 9.33, 21.044], [2.572, 5.404, 19.192], [0.753, 7.45, 15.567], [4.129, 6.67, 18.807], [9.588, 10.445, 21.331], [0.84, 9.332, 21.044], [2.586, 5.195, 21.33], [7.836, 4.082, 21.042], [6.008, 0.195, 19.174], [0.251, 3.024, 17.522], [6.001, 2.761, 19.165], [2.609, 7.982, 19.048], [9.591, 0.493, 19.053], [9.586, 1.313, 22.804], [0.835, 6.606, 20.846], [7.949, 2.99, 17.521], [8.904, 9.387, 14.563], [0.81, 8.531, 17.525], [2.902, 4.2, 17.023], [10.142, 5.557, 10.818], [7.526, 9.129, 15.026], [0.473, 0.953, 13.923], [7.974, 5.87, 14.434], [0.427, 9.62, 11.871], [9.533, 5.14, 13.441], [3.521, 1.614, 13.555], [4.822, 2.845, 16.864], [4.212, 1.553, 15.343], [7.713, 0.202, 17.12], [3.686, 5.112, 14.774], [9.887, 3.669, 15.102], [6.709, 10.043, 13.315], [3.89, 6.875, 15.724], [0.373, 6.349, 14.03], [9.35, 9.315, 17.571]]}, "run_times": ["melt and quench of 2 cells with the learned potential PET-MAD, 64 runs (163 atoms): 2,626 to 5,977 s each on 4 vCPUs (AMD EPYC, Intel Xeon).", "r²SCAN relaxation, 128 runs (163 atoms): 97 to 1,027 s each on 16 vCPUs (AMD EPYC, Intel Xeon).", "HSE06 single point, 4 runs (163 atoms): 608 to 987 s each on 16 vCPUs (AMD EPYC, Intel Xeon)."]}